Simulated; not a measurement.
{"formula": "Ba2Al3", "space_group": "C2/c", "property": "relaxed structure and formation energy", "method": {"name": "r²SCAN", "program": "dft", "known_error": "On alloys and other crystals with few anions or none in our tests, it missed measured formation enthalpies by 0.05 eV per atom and volumes by 1.5% on average. Its competing phases and elements may have used any of our builds. Put on one zero, their energies agreed within 0.13 meV per atom in nine of ten, but about one magnetic run in fifty ended in another state."}, "notes": ["A learned potential took the relaxation's first steps, and DFT finished it. No distortion of lower symmetry was looked for, except any that an order of spins or orbitals brings, so the crystal may be unstable against one.", "The hull is built from a list of measured and predicted phases of these elements, in the same method. Most of those were relaxed by a learned potential and then loosely by DFT, which in a few left the potential's cell as it was.", "The states at the Fermi level are averaged over about 0.1 eV.", "A label such as Al1 counts that element's sites, in the structure's order.", "The formation energy is relative to bcc Ba and fcc Al.", "Our list of phases has no other structure of this formula, so none was compared."], "values": {"formation_energy_eV_per_atom": -0.236, "energy_above_hull_meV_per_atom": 63, "cohesive_energy_eV_per_atom": 3.21, "band_gap_eV": 0.0, "states_at_fermi_level_per_eV_per_atom": 0.46, "unenhanced_sommerfeld_coefficient_mJ_per_K2_per_mol_of_atoms": 1.09, "density_g_per_cm3": 3.77, "volume_Å3_per_atom": 31.32, "magnetic_order": "none", "dimensions_of_bonding": 3, "is_polar": false, "nearest_neighbours_Å": {"Al–Al": 2.7, "Ba–Al": 3.5}, "neighbours": {"Ba": "8 Al at 3.50 to 3.78 Å and 6 Ba at 4.03 to 4.41 Å", "Al1": "4 Al (2 at 2.70 and 2 at 2.88 Å) and 6 Ba (2 at 3.55, 2 at 3.65 and 2 at 3.72 Å)", "Al2": "4 Al at 2.70 to 2.88 Å and 5 Ba at 3.50 to 3.78 Å"}, "lowest_mixture_of_other_formulas": [{"formula": "Ba7Al10", "space_group": "R-3m", "share_of_atoms": 0.826, "formation_energy_eV_per_atom": -0.299, "structure_is_from": "the Materials Project"}, {"formula": "Ba21Al40", "space_group": "P31m", "share_of_atoms": 0.174, "formation_energy_eV_per_atom": -0.298, "structure_is_from": "the Materials Project"}], "energy_above_that_mixture_meV_per_atom": 63}, "structure": {"cell": {"a": 11.711, "b": 7.381, "c": 7.785, "beta": 111.42}, "sites": [["Ba", "8f", 0.1765, 0.0701, 0.1612], ["Al", "4e", 0, 0.6976, 0.25], ["Al", "8f", 0.0643, 0.3818, 0.4351]], "relaxed_in": "r²SCAN", "before_relaxation": {"source": "a calculated one from the Alexandria database", "space_group": "C2/c", "cell": {"a": 11.709, "b": 7.362, "c": 7.844, "beta": 111.4}, "sites": [["Ba", "8f", 0.176, 0.0752, 0.1623], ["Al", "4e", 0, 0.7011, 0.25], ["Al", "8f", 0.0653, 0.3829, 0.4354]]}}, "notes_on_the_results": {"notes": ["The relaxed crystal is itself among the listed phases, one from Alexandria.", "No lower state came from starting with parallel or opposed spins."]}, "run_times": {"relaxation_and_ground_state": ["The learned potential PET-MAD, first guess at the structure, which DFT may not use (10 atoms): 14 s on 4 vCPUs (AMD EPYC).", "r²SCAN single point, 3 runs (10 atoms): from 14 s (120 k-points, light settings) to 27 s (30 k-points, spin-polarised) on 4 vCPUs (Intel Xeon), summing to 57 s.", "r²SCAN single point, 8 runs: from 5 s (10 atoms, 294 k-points) to 20 s (10 atoms, 100 k-points, spin-polarised, light settings) on 16 vCPUs, summing to 81 s.", "r²SCAN relaxation (10 atoms, 144 k-points, 5 steps): 10 s on 16 vCPUs (Intel Xeon).", "r²SCAN single point with band energies (10 atoms, 144 k-points, bands at 207 k-points): 19 s on 16 vCPUs (Intel Xeon).", "Together these used 34 vCPU-minutes."]}}